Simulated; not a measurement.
{"step": "SiH2I2* → SiHI2* + H*", "face": "Mo(110)", "about": "Part of a network of reactions for the thermal atomic layer deposition of Mo on itself. The slab was cut from the crystal at rev-vdW-DF2's lattice (a = 3.149 Å), and is 6.7 Å thick, with its lowest 50% of atoms held. In rev-vdW-DF2's tests of this slab with Cl, CO and an adatom, a finer k-mesh than the energies' moved an energy of adsorption by up to 0.03 eV (1.5%), a wider cell (where the site was the same) by 0.02 eV (0.8%), and more held layers by 0.02 eV (0.9%), where the percentages are of those energies' mean size. ", "method": "Plane-wave PAW DFT in our DFT code. rev-vdW-DF2 made the structures and vibrations, from starts that learned potentials proposed, and r²SCAN+rVV10, optB88-vdW and RPBE are single points on those structures. optB88-vdW is close kin to rev-vdW-DF2, so their agreement shows little, and RPBE has no dispersion, so it binds large fragments too weakly. A star marks what is adsorbed. Each fragment is alone in its cell on a clean face, where a film that grows is crowded and rough. Energies are electronic, with no zero-point energy unless they say so. The slab is Mo64, with its lowest 32 atoms held, in a cell of 1.12 nm² by 25 Å, with a dipole correction. Its k-mesh is 2×2 shifted for structures and 3×3 for energies, which are extrapolated from a Gaussian smearing of 0.2 eV. Each energy had a search for lower electronic states. rev-vdW-DF2's also tested for a magnet, and the other methods have spin only where it found one. Wavenumbers are with the slab held still, so by the reduced mass the stretch of a bond to one of its atoms is too low, by up to about half where that atom is much the lighter. Reactants and products are each at their lowest found, and apart, from runs that aren't among those timed here. For a metal complex that any cycle doses, a whole silane, H2, O2, O3 and N2O, that is only among the forms in which it lands from the gas. Free molecules and solids were relaxed in rev-vdW-DF2 too, in cells and meshes of their own, and each method has one cutoff for them and the slab. Atoms count as bonded within 1.22 times the sum of their covalent radii plus 0.1 Å, and hollows of different stacking aren't told apart.", "search": "The learned potential PET-MAD began 18 scans and 40 guesses with the bonds half made, and refined the lowest, which it also tried at 24 other places. Another learned potential climbed from 32 copies of the lowest tops. DFT tried 3 of the lowest paths, and a lower one may exist. Moves between sites and conformers are taken to be faster than the step. One calculator jumped between all these structures, which is the likely cause of any warning on its trajectory's energy.", "known_errors": ["Against 15 barriers of small molecules on Ru, Rh, Ir and NiAl, derived from measurements (three are those of functionals that match molecular beams, one of them RPBE), the mean absolute error was 0.41 eV (46% of the mean size) in rev-vdW-DF2, 0.50 (55%) in r²SCAN+rVV10, 0.35 (39%) in optB88-vdW and 0.16 (18%) in RPBE. On average rev-vdW-DF2 put the 7 from the gas 0.56 eV (77%) too low, the 5 splittings on the surface 0.29 eV (31%) too low and the 3 recombinations 0.28 eV (22%) too high. In rev-vdW-DF2, 29 differences between them of over 0.2 eV (0.87 on average) were 58% off, and 86% had the right sign. So rev-vdW-DF2 missed our pass mark (0.2 eV and 25%, with differences under 50% off and 85% right in sign). RPBE met it. Trends between faces are barely tested. No measured case had a halogen, a precursor or a large ligand, or was on Mo or a silicide.", "A random 162 steps were searched again on PET-MAD alone, about three times as hard and from another seed. In rev-vdW-DF2 its top was over 0.1 eV lower (about 14% of a typical barrier) in 24, and that much higher in 11. Only 10 of the lower ones were converged saddles that lead to the products, and those were at most 0.5 eV lower.", "As a test of the program alone, VASP made r²SCAN+rVV10 single points on the same structures for 1099 steps of smaller fragments without spin. Its barriers differed from our DFT code's by a mean 0.004 eV (0.6% of their mean size), and by at most 0.03."], "outcome": "On the lowest proposed path DFT couldn't converge this step's saddle, so the barrier is only an estimate, which may be too high or too low. The top is no stationary point: DFT relaxed it with its reacting coordinates held where PET-MAD's path was highest, and with springs on any other bond within the adsorbate that was about to part. Its distances from the slab were held too, as a first relaxation slid away from that point or was otherwise unsound. ", "in_rev-vdW-DF2": {"apart": {"H*": "H to 3 Mo"}, "at_the_top": {"bonds_to_the_slab_Å": {"I1–Mo(s)": [2.87, 2.87, 2.98]}, "own_bonds_Å": {"I1–Si2": 2.89, "Si2–H3": 1.49, "Si2–H4": 1.49, "Si2–I5": 2.45}, "bader_charge_e": -0.24, "bader_charges_e": {"I1": -0.34, "Si2": 1.84, "H3": -0.62, "H4": -0.62, "I5": -0.49}, "work_function_eV": {"clean": 4.84, "with_it": 4.47}, "d_band_centre_of_the_bonded_atoms_when_clean_eV": -0.21, "largest_move_of_a_slab_atom_Å": 0.08, "wavenumbers_cm-1": "12i 8 21 24 40 76 98 120 245 345 560 618 863 2121 2187", "structure_Å": "I1 0.00 0.00 2.37; Si2 -1.45 0.74 4.76; H3 -1.34 -0.39 5.71; H4 -2.87 1.02 4.39; I5 -0.45 2.74 5.76; Mo(s) 1.52 1.00 0.01; Mo(s) -0.32 -1.62 0.01; Mo(s) -1.30 1.04 0.04"}}, "notes": ["SiH2I2* has no energy, as it relaxed to SiH2* + 2 I*.", "SiHI2* has no energy, as it relaxed to SiH* + 2 I*."], "doubts": ["Some of these results are doubtful; see the notes after them."], "notes_on_the_results": {"doubts": ["On PET-MAD the molecule broke as it landed in 110 of 112 tries, so it probably also has a faster way to split than this one."]}, "run_times": ["a search for a fragment's poses with the learned potential PET-MAD (69 atoms): 393 s on 16 vCPUs (AMD EPYC).", "a search for a step's saddles with the learned potential PET-MAD (69 atoms): 1,509 s on 16 vCPUs (AMD EPYC).", "rev-vdW-DF2 search for a saddle and its ends in our DFT code, with the learned potential PET-MAD choosing the steps (69 atoms): 2,439 s on 16 vCPUs (AMD EPYC).", "rev-vdW-DF2 relaxation of a slab in our DFT code (64 atoms): 29 s on 16 vCPUs (AMD EPYC).", "rev-vdW-DF2 single point on a slab in our DFT code, with a search for lower electronic states, 3 runs (64 to 69 atoms): 20 to 350 s each on 16 vCPUs (AMD EPYC).", "r²SCAN+rVV10 single point on a slab in our DFT code, with a search for lower electronic states, 2 runs (64 to 69 atoms): 166 to 199 s each on 16 vCPUs (AMD EPYC).", "optB88-vdW single point on a slab in our DFT code, with a search for lower electronic states, 2 runs (64 to 69 atoms): 41 to 53 s each on 16 vCPUs (AMD EPYC).", "RPBE single point on a slab in our DFT code, with a search for lower electronic states, 2 runs (64 to 69 atoms): 45 to 194 s each on 16 vCPUs (AMD EPYC, Intel Xeon).", "searches for saddles and their ends with a learned potential, and not DFT (69 atoms): 30 s on one shared H100.", "rev-vdW-DF2 relaxation of a held top in our DFT code, with the learned potential PET-MAD choosing the steps (69 atoms): 66 s on 16 vCPUs (AMD EPYC).", "rev-vdW-DF2 force constants of an adsorbate by finite differences in our DFT code (69 atoms): 595 s on 16 vCPUs (Intel Xeon)."]}